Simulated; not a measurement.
{"formula": "Ni12PtSb3", "space_group": "P4/mmm", "property": "Bader charges", "method": {"name": "r²SCAN, with Bader's analysis of the density", "program": "our DFT code", "known_error": "In our tests on over 100 crystals, our DFT code's and VASP's mean charges of an element differed by 0.01 e in the median, and by about 0.3 e at most, in perchlorates, where our DFT code's match a calculation with all the electrons."}, "notes": ["Sites are numbered by element in the order of the structure's list, and are given only where an element's atoms differ by 0.05 e or more.", "A Bader charge is not an oxidation state: in a salt it's usually smaller, and in an alloy it also counts how the atoms share the space.", "Our own script averages the atoms' charges, and gives any maximum of the density on a bond between two like atoms of a non-metal or metalloid to those atoms.", "Electrons between the atoms, as in an electride, count as an atom's unless the density has a maximum there.", "The values leave out spin–orbit coupling.", "The remaining notes are on the crystal's structure and ground state.", "r²SCAN can give a metal moments that are too large, or that the real one lacks, and can choose the wrong order."], "caution": "The crystal's structure or ground state is in some doubt; see the notes after the results.", "structure": {"cell": {"a": 3.674, "c": 14.695}, "sites": [["Ni", "1a", 0, 0, 0], ["Ni", "1b", 0, 0, 0.5], ["Ni", "2g", 0, 0, 0.2519], ["Ni", "4i", 0, 0.5, 0.1214], ["Ni", "4i", 0, 0.5, 0.3745], ["Pt", "1c", 0.5, 0.5, 0], ["Sb", "1d", 0.5, 0.5, 0.5], ["Sb", "2h", 0.5, 0.5, 0.2448]], "relaxed_in": "r²SCAN", "starting_structure": "a calculated one from the Alexandria database"}, "values": {"mean_charges_e": {"Ni": -0.02, "Pt": -0.68, "Sb": 0.31}, "charges_of_unlike_sites_e": {"Ni1": 0.23, "Ni2": -0.11, "Ni3": -0.11, "Ni4": 0.06, "Ni5": -0.1}, "mean_basin_volumes_Å3": {"Ni": 11.1, "Pt": 16.8, "Sb": 16.2}}, "ground_state": {"method": "r²SCAN", "program": "our DFT code", "energy_above_hull_meV_per_atom": 55, "magnetic_order": "ferromagnetic", "kind_of_order_is_decided_in_this_method": false}, "notes_on_the_results": {"notes": ["The remaining notes are on the crystal's structure and ground state.", "The magnetic order is undecided, since the lowest states are too close to rank with confidence."]}, "run_times": {"this_property": ["Our DFT code, r²SCAN single point with Bader charges (16 atoms, 1,568 k-points, spin-polarised): 3.5 min on 16 vCPUs (Intel Xeon)."]}}